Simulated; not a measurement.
{"formula": "Y2Ni4GaSi3", "space_group": "P-4m2", "property": "plasma frequency and Fermi velocity", "method": {"name": "r²SCAN", "program": "The DFT code and BoltzTraP2 26.3.1", "known_error": "In our tests on 28 metals, its plasma frequencies missed the measured ones by 13% in the median and were mostly too high, most of all in the magnets Fe and FeSn, at 1.7 and 2.6 times the measured."}, "notes": ["BoltzTraP2 interpolated the bands from 2142 irreducible k-points. The sums over the Fermi surface are at 300 K, without spin–orbit coupling. The plasma frequency is Drude's, unscreened. All electrons are taken to have one mean free path λ, which isn't calculated. Correlations that make electrons heavier are left out."], "structure": {"cell": {"a": 3.954, "c": 9.569}, "sites": [["Y", "2g", 0, 0.5, 0.2481], ["Ni", "1a", 0, 0, 0], ["Ni", "1b", 0.5, 0.5, 0], ["Ni", "2g", 0, 0.5, 0.6346], ["Ga", "1c", 0.5, 0.5, 0.5], ["Si", "1d", 0, 0, 0.5], ["Si", "2g", 0, 0.5, 0.8733]], "relaxed_in": "r²SCAN", "starting_structure": "a calculated one from the Alexandria database"}, "values": {"plasma_frequency_eV": 4.61, "rms_fermi_velocity_1e5_m_per_s": 4.76, "resistivity_times_mean_free_path_1e-16_ohm_m2": 11.5, "lowest_plasma_frequency_eV": 3.4, "highest_plasma_frequency_eV": 5.11, "resistivity_times_mean_free_path_along_best_axis_1e-16_ohm_m2": 9.33, "resistivity_times_mean_free_path_along_worst_axis_1e-16_ohm_m2": 21.5}, "ground_state": {"method": "r²SCAN", "program": "dft", "energy_above_hull_meV_per_atom": 5, "magnetic_order": "none"}, "notes_on_the_results": {"notes": ["The plasma frequency is 5.11 eV in the ab plane and 3.40 along c, with a root mean square of 4.61. On their own k-mesh, these sums have 0.54 states per eV and atom at the Fermi level.", "The resistivity times λ is 9.33 × 10⁻¹⁶ Ω m² in the ab plane and 21.5 along c, with a harmonic mean of 11.5."]}, "run_times": {"this_property": ["r²SCAN single point with band energies (10 atoms, 294 k-points, bands at 60 k-points): 17 s on 4 vCPUs (AMD EPYC).", "r²SCAN single point with band energies, 9 runs (10 atoms, 294 k-points): from 14 s (bands at 140 k-points) to 31 s (bands at 845 k-points) on 16 vCPUs (AMD EPYC), summing to 3.4 min.", "BoltzTraP2, band interpolation and Boltzmann transport, 5 runs (10 atoms, 7 bands): from 6 s (140 irreducible k-points) to 50 s (2,142 irreducible k-points) on 4 vCPUs (AMD EPYC), summing to 85 s.", "Together these used 61 vCPU-minutes."]}}